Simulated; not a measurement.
{"step": "CuCl* → Cu* + Cl*", "covered_by": "CH3*, 6 in the cell, or 4.1 a nm²", "face": "θ-CuAl₂(001)", "about": "Part of a network of reactions for the thermal atomic layer deposition of CuAl2 on itself. The slab was cut from the crystal at rev-vdW-DF2's lattice (a = 6.044, c = 4.870 Å), and is 7.1 Å thick, with its lowest 55% of atoms held and Al outermost. In rev-vdW-DF2 it had the lowest surface energy of 29 endings of 9 low-index faces that aren't polar, each in its smallest cell, at chemical potentials midway between those of the film's equilibria with its two neighbouring solids. In rev-vdW-DF2's tests of this slab with Cl, CO and an adatom, a finer k-mesh than the energies' moved an energy of adsorption by up to 0.07 eV (5.8%), a wider cell (where the site was the same) by 0.02 eV (1.8%), and more held layers by 0.10 eV (8.0%), where the percentages are of those energies' mean size. The film is taken to be this form of the crystal, though it may grow in another, or be amorphous.", "method": "Plane-wave PAW DFT in our DFT code. rev-vdW-DF2 made the structures and vibrations, from starts that learned potentials proposed, and r²SCAN+rVV10, optB88-vdW and RPBE are single points on those structures. optB88-vdW is close kin to rev-vdW-DF2, so their agreement shows little. RPBE has no dispersion, so it binds large fragments too weakly, to the slab and to each other. A star marks what is adsorbed. Energies are electronic, with no zero-point energy unless they say so. PET-MAD ran with D3 dispersion. The slab is Al64Cu24, with its lowest 48 atoms held, in a cell of 1.46 nm² by 22.5 Å, with a dipole correction. Its k-mesh is 3×3 for structures and 3×3 for energies, which are extrapolated from a Gaussian smearing of 0.2 eV. Each energy had a search for lower electronic states. rev-vdW-DF2's also tested for a magnet, and the other methods have spin only where it found one. In a bond or a structure the slab's atoms are marked (s) and the layer's (l), and z is from the slab's highest atom under the layer alone. Atoms count as bonded within 1.22 times the sum of their covalent radii plus 0.1 Å, and hollows of different stacking aren't told apart. Wavenumbers are with the slab held still, so by the reduced mass the stretch of a bond to one of its atoms is too low, by up to about half where that atom is much the lighter. The layer is held still too, so the stretch of a heavy atom's bond to one of its light atoms can be several times too low. The layer's copies are spectators, and whatever the equation names is added to them. Every structure has that same count, which stay whole on the slab but are arranged anew, and its energy is taken against the layer alone, as its own search arranged it, which needn't be the lowest way. What is added can squeeze the spectators into the rest of a small cell, which can cost more than on a wide face at this coverage. Only a metal atom that is added, bare or in a complex, may bond to spectators, and not if one of its ligands is their like. Any other bond to one counts as another species, and so as another step. Whether such a layer would form, or last at a process's temperature, isn't tested here. Each reactant and product is at its lowest found, in a cell of its own with the whole layer. But CuCl* was sought by landing the free molecule, so a lower form may lie behind a barrier. A path may pass through such a form, and the values still count from the given one.", "the_layer_alone_in_rev-vdW-DF2": {"copies_by_their_bonds": {"C to 1 Al": 6}, "it_rebuilds_the_face": "It moves atoms of the slab by up to about 0.8 Å."}, "search": "The learned potential PET-MAD began 18 scans and 40 guesses with the bonds half made, tried tops in 64 further arrangements of the spectators, and refined the lowest. DFT tried 2 of its lowest paths, and a lower one may exist. Moves between sites, of the spectators too, are taken to be faster than the step.", "known_errors": ["Against 15 barriers of small molecules on Ru, Rh, Ir and NiAl, derived from measurements (three are those of functionals that match molecular beams, one of them RPBE), the mean absolute error was 0.41 eV (46% of the mean size) in rev-vdW-DF2, 0.50 (55%) in r²SCAN+rVV10, 0.35 (39%) in optB88-vdW and 0.16 (18%) in RPBE. On average rev-vdW-DF2 put the 7 from the gas 0.56 eV (77%) too low, the 5 splittings on the surface 0.29 eV (31%) too low and the 3 recombinations 0.28 eV (22%) too high. In rev-vdW-DF2, 29 differences between them of over 0.2 eV (0.87 on average) were 58% off, and 86% had the right sign. So rev-vdW-DF2 missed our pass mark (0.2 eV and 25%, with differences under 50% off and 85% right in sign). RPBE met it. Trends between faces are barely tested. No measured case had a halogen, a precursor or a large ligand, or was on Mo or a silicide.", "In all 26 whole reactions that were checked against tabulated enthalpies (of metal halides, carbonyls and RuO₄), all four methods put the way from the gaseous precursor to the film too far uphill, by a mean 1.6 to 1.9 eV a molecule (47% to 57% of the mean size). Their spread doesn't show this error, and how it's shared among the steps is unknown.", "That check is of clean faces. Among spectators only two values were checked, water's binding among O on Ru and CO's barrier to burning among O on Rh (with 0.44 of a layer, against the measured 0.5), and the mean absolute error was 0.18 eV (20% of the mean size) in rev-vdW-DF2, 0.33 (37%) in r²SCAN+rVV10, 0.18 (21%) in optB88-vdW and 0.27 (30%) in RPBE. These are too few for a pass.", "A lower arrangement may exist. A fragment that is no step's reactant has seldom had such a start.", "Of 161 random states and tops on covered faces, a search twice as long from another seed found one lower by over 0.1 eV for 29 (18%), by 1.12 eV at most, and only a higher one for 25. It found one for 1 of the 2 that had none.", "In 14 random cases with no spin in the narrower cells, VASP's r²SCAN+rVV10 gave the saddles' heights over their two ends within 0.008 eV of this program's on average (1.0% of their mean size), and 0.04 eV at worst."], "outcome": "On the lowest proposed path DFT found no saddle, and its start relaxed straight to the products. The top is no stationary point: DFT relaxed it with its reacting coordinates held where PET-MAD's path was highest, and with springs on any other bond within the adsorbate that was about to part.", "top_above_the_reactants_eV": {"covered": {"r²SCAN+rVV10": 0.14, "optB88-vdW": -0.03, "RPBE": 0.08}}, "top_above_the_free_molecule_eV": {"covered": {"r²SCAN+rVV10": -3.69, "optB88-vdW": -3.29, "RPBE": -2.48, "signs": "agree"}}, "top_above_the_products_eV": {"covered": {"r²SCAN+rVV10": 0.8, "optB88-vdW": 0.57, "RPBE": 0.7}}, "reaction_energy_eV": {"covered": {"rev-vdW-DF2": -0.57, "r²SCAN+rVV10": -0.67, "optB88-vdW": -0.6, "RPBE": -0.62, "range": "0.10 eV, 16% of their mean size (0.10 eV without RPBE)", "signs": "agree"}, "clean": {"rev-vdW-DF2": 0.01, "r²SCAN+rVV10": -0.06, "optB88-vdW": -0.05, "RPBE": 0.04}}, "entrance": "PET-MAD pressed the molecule through the layer onto the slab and lifted it off in several ways, and DFT relaxed only the highest point of the lowest one or two, with the height of its centre held and springs that keep its bonds from stretching far, which can raise it. A point whose layer then moved by over 0.8 Å is passed over, so the easiest way in may be lower. It lay 4.0 Å from the slab, and at -1.16 eV against the free molecule in rev-vdW-DF2. So no clear barrier over the gas was seen, but the potential may hide one further in.", "rates": {"about": "By transition-state theory, at kT/h over the highest in free energy of the top and the two sides, with no tunnelling, diffusion or count of equivalent paths. Where two fragments meet, a constant is per site, and is to be multiplied by both coverages. The adsorbate's atoms vibrate harmonically on a rigid slab, with imaginary modes and those under 50 cm⁻¹ raised to that, which understates the entropy of what is loosely bound. They leave out the layer's own vibrations and the entropy of its arrangements.", "°C": [200, 300, 400], "forward": {"rev-vdW-DF2_zero_point_change_to_the_top_eV": 0.0, "rev-vdW-DF2_prefactor_over_the_top_at_300_°C_per_s": "2.3e+12", "log10_rate_constant_per_s": {"rev-vdW-DF2": [12.0, 12.1, 12.1], "r²SCAN+rVV10": [10.9, 11.2, 11.4], "optB88-vdW": [12.7, 12.6, 12.6], "RPBE": [11.5, 11.7, 11.8], "range": [1.8, 1.4, 1.2], "range_without_RPBE": [1.8, 1.4, 1.2]}}, "backward": {"rev-vdW-DF2_zero_point_change_to_the_top_eV": -0.01, "rev-vdW-DF2_prefactor_over_the_top_at_300_°C_per_s": "5.0e+12", "log10_rate_constant_per_s": {"rev-vdW-DF2": [6.3, 7.4, 8.2], "r²SCAN+rVV10": [4.2, 5.7, 6.7], "optB88-vdW": [6.6, 7.7, 8.5], "RPBE": [5.3, 6.6, 7.5], "range": [2.4, 2.0, 1.8], "range_without_RPBE": [2.4, 2.0, 1.8]}}, "from_the_gas": {"about": "Of an ideal gas that is trapped at every collision, and then either leaves or takes this step, on 15 sites a nm². It assumes a free way to where the path begins, which may be a ready hole in the layer, so the real chance may be orders of magnitude lower.", "collisions_per_site_and_s_at_10_Pa": [8100.0, 7400.0, 6800.0], "log10_chance_per_collision_if_the_way_in_is_free": {"rev-vdW-DF2": [0.0, 0.0, 0.0], "r²SCAN+rVV10": [0.0, 0.0, 0.0], "optB88-vdW": [0.0, 0.0, 0.0], "RPBE": [0.0, 0.0, 0.0], "range": [0.0, 0.0, 0.0], "range_without_RPBE": [0.0, 0.0, 0.0]}}}, "in_rev-vdW-DF2": {"apart": {"CuCl*": "Cu to 4 Al and 1 Cu; Cl to 1 Al", "Cu*": "Cu to 6 Al and 2 Cu", "Cl*": "Cl to 2 Al"}, "along_the_path": {"top": {"eV_against_the_top_on_the_structures_mesh": 0.0, "parting_Cu1–Cl2_Å": 2.8, "bonded": "Cu to 4 Al and 2 Cu; Cl to 1 Al"}, "after": {"eV_against_the_top_on_the_structures_mesh": -0.3, "parting_Cu1–Cl2_Å": 3.92, "bonded": "Cu to 6 Al and 2 Cu; Cl to 1 Al"}}, "at_the_top": {"bonds_to_the_slab_Å": {"Cu1–Al(s)": [2.39, 2.45, 2.46, 2.55], "Cu1–Cu(s)": [2.54, 2.57], "Cl2–Al(s)": [2.19]}, "bader_charge_e": -1.62, "bader_charges_e": {"Cu1": -0.83, "Cl2": -0.78}, "work_function_eV": {"the_layer_alone": 4.43, "with_it": 4.61}, "wavenumbers_cm-1": "18i 47 92 158 184 280", "to_the_nearest_spectators_Å": ["Cu1–C(l) 4.37", "Cl2–C(l) 4.50", "Cl2–H(l) 4.55"], "structure_Å": "Cu1 0.00 0.00 -0.25; Cl2 -0.08 1.73 1.96; Al(s) -0.05 -0.06 -2.80; Cu(s) 0.86 -2.12 -1.42; Cu(s) -2.06 0.90 -1.45; Al(s) 2.36 -0.36 -0.25; Al(s) -1.91 -1.48 -0.64; Al(s) -0.46 2.41 -0.09; C(l) -0.15 -3.84 1.85; C(l) 2.04 5.70 1.90; H(l) -3.90 4.20 2.12"}}, "notes": ["On the clean face's lowest proposed path DFT found no saddle, as it only falls towards the products, so there is no top to compare."], "doubts": ["Some of these results are doubtful; see the notes after them."], "notes_on_the_results": {"doubts": ["CuCl*, with the layer, moves an atom of the slab by about 0.82 Å, so it doesn't simply lie on the face as that was cut.", "In rev-vdW-DF2 2 of 5 starts of CuCl* didn't stay as they were. The lowest of those became Cu* + Cl*, 0.29 eV below the given state, which may be short-lived.", "On PET-MAD 6 of 56 starts of CuCl* broke up, so it may split where it reaches the slab, as most of those starts put it in a ready hole in the layer. Its state is only the lowest that stayed whole.", "In rev-vdW-DF2 2 of 7 starts of CuCl* on the clean face didn't stay as they were. The lowest of those became Cu* + Cl*, 0.13 eV below the given state, which may be short-lived.", "Cu*, with the layer, moves an atom of the slab by about 1.27 Å, so it doesn't simply lie on the face as that was cut.", "Cu* has an atom of Cu sunk below the slab's outer ones. Sites under a face weren't sought, so another face's or fragment's may have been missed.", "Cu* on the clean face moves distant atoms of the slab by up to 0.63 Å, so its energy may include a change of the face itself.", "Cl*, with the layer, moves an atom of the slab by about 0.81 Å, so it doesn't simply lie on the face as that was cut.", "The top, with the layer, moves an atom of the slab by about 0.92 Å, so it doesn't simply lie on the face as that was cut."]}, "run_times": ["a search for a fragment's layers with the learned potential PET-MAD (168 atoms): 4,429 s on 16 vCPUs (AMD EPYC).", "anneals by molecular dynamics, and relaxations with a learned potential, and not DFT (112 atoms): 101 s on one shared H100.", "relaxations with a learned potential, and not DFT (112 atoms): 1 s on one shared H100.", "rev-vdW-DF2 relaxation of a slab in our DFT code, 5 runs (112 atoms): 94 to 248 s each on 16 vCPUs (AMD EPYC).", "rev-vdW-DF2 single point on a slab in our DFT code, with a search for lower electronic states, 3 runs (112 to 114 atoms): 40 to 273 s each on 16 vCPUs (AMD EPYC).", "a search for a fragment's poses with the learned potential PET-MAD (90 atoms): 260 s on 16 vCPUs (AMD EPYC).", "a search for a step's saddles with the learned potential PET-MAD, 2 runs (90 to 114 atoms): 930 to 2,132 s each on 16 vCPUs (AMD EPYC).", "a search for a fragment's poses among spectators with the learned potential PET-MAD (114 atoms): 635 s on 16 vCPUs (Intel Xeon).", "rev-vdW-DF2 search for a saddle and its ends in our DFT code, with the learned potential PET-MAD choosing the steps (114 atoms): 2,112 s on 32 vCPUs (Intel Xeon).", "r²SCAN+rVV10 single point on a slab in our DFT code, with a search for lower electronic states, 2 runs (112 to 114 atoms): 110 to 149 s each on 16 vCPUs (AMD EPYC).", "optB88-vdW single point on a slab in our DFT code, with a search for lower electronic states, 2 runs (112 to 114 atoms): 34 to 51 s each on 16 vCPUs (AMD EPYC).", "RPBE single point on a slab in our DFT code, with a search for lower electronic states, 2 runs (112 to 114 atoms): 30 to 38 s each on 16 vCPUs (AMD EPYC).", "rev-vdW-DF2 force constants of an adsorbate by finite differences in our DFT code (114 atoms): 294 s on 16 vCPUs (Intel Xeon)."]}